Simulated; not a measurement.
{"formula": "Ag(BF4)Cl", "space_group": "P4/nmm", "property": "magnetic ordering temperature, exchange couplings and magnons", "method": {"name": "r²SCAN fit to collinear orders' energies, with a classical Monte Carlo", "program": "The DFT code and UppASD 6.0.2", "known_error": "Our tests had too few crystals with such spins to give its error."}, "notes": ["These values belong to the calculated collinear order, which may well not be the real one, and another order would have others.", "The magnons are from linear spin-wave theory without anisotropy.", "The Curie–Weiss temperature is much rougher than an ordering temperature, and can have the wrong sign where couplings compete.", "A coupling's neighbours are the number of such pairs that an atom of its first site has, on average.", "With the same couplings, quantum spins S would have mean-field and Curie–Weiss temperatures (S + 1)/S times as large as these classical ones.", "The remaining notes are on the crystal's structure and ground state.", "r²SCAN can choose the wrong magnetic order, or give one to a crystal that really has none."], "caution": "Some of these results are doubtful; see the notes after them.", "values": {"neel_temperature_K": 31, "mean_field_temperature_K": 51, "curie_weiss_temperature_K": -50, "model_keeps_the_order": true, "magnon_bandwidth_meV": 115, "fastest_magnon_speed_km_per_s": 69, "slowest_magnon_speed_km_per_s": 45, "mean_spins_with_what_they_induce_μB": {"Ag": 0.2}, "chief_couplings": [{"pair": "Ag–Ag", "distance_Å": 4.74, "neighbours": 2, "spins": "opposed", "J_meV": -4.68}, {"pair": "Ag–Ag", "distance_Å": 5.09, "neighbours": 4, "spins": "half opposed", "J_meV": 0.01}, {"pair": "Ag–Ag", "distance_Å": 5.86, "neighbours": 4, "spins": "half opposed", "J_meV": 0.01}, {"pair": "Ag–Ag", "distance_Å": 6.89, "neighbours": 4, "spins": "opposed", "J_meV": -0.93}, {"pair": "Ag–Ag", "distance_Å": 8.36, "neighbours": 8, "spins": "parallel", "J_meV": 0.02}]}, "structure": {"origin_choice": 2, "cell": {"a": 6.892, "c": 4.738}, "sites": [["Ag", "2c", 0.25, 0.25, 0.1562], ["B", "2a", 0.75, 0.25, 0], ["Cl", "2c", 0.25, 0.25, 0.6578], ["F", "8i", 0.25, 0.5858, 0.1745]], "relaxed_in": "r²SCAN", "starting_structure": "a calculated one, made by putting other elements into a structure from the Materials Project or the Crystallography Open Database and relaxing it with the learned potential PET-OMat"}, "ground_state": {"method": "r²SCAN", "program": "dft", "energy_above_hull_meV_per_atom": 49, "magnetic_order": "antiferromagnetic"}, "notes_on_the_results": {"notes": ["No d or f shell in it has a moment of over 0.25 μB, so the model takes the atoms with the largest moments for its spins. Such moments needn't act as rigid spins, so its temperatures may be far off.", "The couplings are from the energies of collinear orders, with the relaxed crystal held. 14 runs were made, in cells of up to 28 atoms, of which 5 are left out, for moments that changed their sizes or directions. The k-meshes have 36 to 72 points.", "They are fitted to E = −Σ J e·e over pairs of unit vectors, so a positive J favours parallel spins. There are 5 couplings, out to 8.4 Å, which take in those of longer bonds. The fit has no separate term for one bond within that reach, at 7.90 Å, so its coupling is either missing or taken in by others. They have as many terms as there are energies, so nothing tests the fit. Divalent silver is like divalent copper, for which KCuF₃ came out over four times too warm, and it has hardly been tested here.", "All of one atom's couplings add up to: Ag +13.3 meV. In such a sum each counts as positive where it favours this order. In the model, parallel spins lie 13 meV per spin above this order, with the structure held.", "In the model this order is stable against every small turn, so no spiral, canting or other order lies lower.", "The remaining notes are on the crystal's structure and ground state.", "In r²SCAN, a gap as narrow as this crystal's is often half the real one, or less."]}, "run_times": {"this_property": ["r²SCAN single point, 10 runs (28 atoms, spin-polarised): from 9 s (48 k-points) to 39 s (54 k-points) on 16 vCPUs, summing to 2.8 min.", "r²SCAN single point, 9 runs (spin-polarised): from 18 s (14 atoms, 72 k-points) to 82 s (28 atoms, 45 k-points) on 4 vCPUs (Intel Xeon), summing to 5.6 min.", "UppASD, classical Heisenberg Monte Carlo temperature scan with the model's ground state and spin waves (4 spins and 44 couplings per cell, supercells of some thousands of spins): 22 s on 16 vCPUs (AMD EPYC).", "Together these used 72 vCPU-minutes."]}}